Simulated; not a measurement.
{"formula": "CdAs2", "space_group": "I4_122", "property": "point defect", "of": {"defect": "Cd vacancy"}, "method": {"name": "r²SCAN+rVV10 supercell at one k-point, searched from several starting structures in PBEsol, corrected for its size, and set against HSE06's band edges", "program": "VASP 6.6.1, with our DFT code for the band edges and the permittivity, and pydefect 0.10.1 for the correction", "known_error": "This sort of defect wasn't checked systematically, but donors' levels deeper than 0.1 eV were 0.4 eV from measured ones on average, and anion vacancies' 0.6 eV; formation energies were 0.5 eV off for Schottky and Frenkel pairs, nearly all in halides, and a like calculation of neutral oxygen vacancies was 0.8 eV off."}, "notes": ["Charges from +2 to −2 were calculated, in a supercell of 48 atoms whose images lie 11.3 Å apart. There, at one mean-value k-point, away from Γ, VASP relaxed twelve defect structures with PBEsol, and then, with r²SCAN+rVV10, the best at each charge that the defect held. A relaxation stops, often at its first step in the second functional, once it is predicted to gain under 4 meV more in the first or 8 meV in the second, and that gain is counted. One that runs out of steps may have up to 50 meV left. The size correction (after Kumagai and Oba) uses a static permittivity of 17.2 to 18.6 by axis."], "caution": "Some of these results are doubtful; see the notes after them.", "structure": {"cell": {"a": 7.981, "c": 4.691}, "sites": [["Cd", "4a", 0, 0, 0], ["As", "8f", 0.4396, 0.25, 0.125]], "relaxed_in": "r²SCAN+rVV10", "starting_structure": "a calculated one from the Materials Project"}, "values": {"stable_charges": null, "transition_levels": null, "formation_energy_with_fermi_level_at_valence_band_top_eV": null, "formation_energy_with_fermi_level_in_mid_gap_eV": null}, "ground_state": {"method": "r²SCAN+rVV10", "program": "our DFT code", "energy_above_hull_meV_per_atom": 0, "magnetic_order": "none"}, "notes_on_the_results": {"notes": ["The band edges are HSE06's, by our DFT code, 0.9 eV apart. Aligned by the mean electrostatic potential, HSE06's valence-band top lies 0.16 eV below r²SCAN+rVV10's, and its conduction-band bottom 0.16 eV above r²SCAN+rVV10's, whose gap is 0.62 eV with the supercell's settings. Unless it is said below, a deep level stays put while those edges move, so its depth changes by that edge's shift.", "The defect's levels aren't settled, since at a charge of +2 the whole cell rearranged. Started from the same rearrangement, the perfect supercell gains nothing that matters in PBEsol, so the rearrangement is the defect's own, and reaches too far for this cell.", "The study goes on without counting those runs of the defect, so none of the numbers below is settled. That leaves no calculated state at a charge of +2, though one there may be stable. It may lie far lower, so any formation energy below may be far too high, and any charge beyond those that were calculated is a guess. As the Fermi level rises through the gap, the defect's charge goes from 0 to −1, then −2. (0/−1) is shallow: no deeper state of its hole was found, and a hydrogen-like model with a calculated band mass of 0.23 free-electron masses binds it by roughly 0.01 eV. (−1/−2) is shallow: no deeper state of its hole was found, and a hydrogen-like model with a calculated band mass of 0.23 free-electron masses binds it by roughly 0.041 eV.", "At a charge of −2, its 4 nearest As (at first 2.70 Å away) move about 0.15 Å inwards.", "Formation energy, not settled: 1.56 eV with the Fermi level in mid-gap (2.44 eV at the valence-band top and 0.63 eV at the conduction-band bottom), under the conditions of growth that favour the defect most, with a chemical potential, counted from the element at 0 K, of −0.39 eV for Cd, in equilibrium with elemental As. Under the conditions that favour it least, it costs 0.20 eV more.", "At a charge of +2 at least one starting structure didn't settle, or rearranged the whole cell, and is left out.", "These further numbers aren't settled. A state at a charge of +2 isn't counted, since the whole cell rearranged. If it is counted, then by r²SCAN+rVV10's own states, at +2 and −2, (+2/−2) lies 0.20 eV above the valence-band top.", "The remaining notes are on the crystal's structure and ground state.", "At its size, the gap in r²SCAN+rVV10 is typically 20 to 40% too narrow, by our tests, and can be under half the real one."]}, "run_times": {"this_property": ["Our DFT code, r²SCAN single point, 2 runs (6 atoms): 3 s (81 k-points) and 14 s (256 k-points) on 4 vCPUs (AMD EPYC).", "Our DFT code, r²SCAN single point with band energies, 3 runs (6 atoms): from 12 s (160 k-points, bands at 6 k-points) to 20 s (160 k-points, bands at 84 k-points) on 4 vCPUs (AMD EPYC), summing to 46 s.", "Our DFT code, HSE06 single point with band energies (6 atoms, 6×6×6 k-mesh, bands at 3 k-points): 85 s on 16 vCPUs (AMD EPYC).", "Our DFT code, r²SCAN DFPT Γ-point phonons, permittivity and Born charges with their ground state (6 atoms, 160 k-points, 1,215-point k-mesh for the density and further k-points of its own for the field's response): 59 s on 16 vCPUs (AMD EPYC).", "pydefect, finite-size charge corrections, 11 runs: 2 to 3 s each on 4 vCPUs (Intel Xeon), summing to 23 s.", "Its runs, timed or not, include those on the perfect crystal, and any on an element, but not those behind its hull of competing phases."]}}